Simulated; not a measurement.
{"formula": "Y4NSe2S", "space_group": "P2/m", "property": "electric field gradients and quadrupole couplings", "method": {"name": "r²SCAN", "program": "dft", "known_error": "In our tests on 74 crystals, 83 quadrupole couplings of various elements lay typically 10% from the measured ones, and within 25% four times in five, though small ones can be far off."}, "notes": ["The gradients are for atoms at rest. Vzz is the tensor's principal value of largest size. A coupling is the size of eQVzz/h, for the isotope's tabulated quadrupole moment Q (Stone, IAEA, INDC(NDS)-0833, 2021). A site's number counts its element's sites in the structure's order."], "caution": "Some of these results are doubtful; see the notes after them.", "values": {"sites": {"Y1": {"Vzz_1e21_V_per_m2": 1.42, "asymmetry": 0.26}, "Y2": {"Vzz_1e21_V_per_m2": 0.1, "asymmetry": 0.59}, "N": {"Vzz_1e21_V_per_m2": -0.64, "asymmetry": 0.2, "Vzz_axis": "towards a neighbouring Y", "isotope": "14N", "quadrupole_coupling_size_MHz": 0.314, "highest_NQR_line_MHz": 0.251}, "Se1": {"Vzz_1e21_V_per_m2": 4.61, "asymmetry": 0.72}, "Se2": {"Vzz_1e21_V_per_m2": 4.51, "asymmetry": 0.77}, "S": {"Vzz_1e21_V_per_m2": -1.11, "asymmetry": 0.83, "isotope": "33S", "quadrupole_coupling_size_MHz": 1.86, "highest_NQR_line_MHz": 1.03}}}, "structure": {"cell": {"a": 6.695, "b": 3.817, "c": 6.882, "beta": 108.5}, "sites": [["Y", "2m", 0.235, 0, 0.788], ["Y", "2n", 0.2134, 0.5, 0.2042], ["N", "1a", 0, 0, 0], ["Se", "1f", 0, 0.5, 0.5], ["Se", "1g", 0.5, 0, 0.5], ["S", "1e", 0.5, 0.5, 0]], "relaxed_in": "r²SCAN", "starting_structure": "a calculated one from the Alexandria database"}, "ground_state": {"method": "r²SCAN", "program": "dft", "energy_above_hull_meV_per_atom": 46, "magnetic_order": "none"}, "notes_on_the_results": {"notes": ["By Löwdin's projections, N's p orbital along the axis of Vzz holds 1.42 electrons, and the two across it 1.41 each on average. These counts move charge from anions to cations, so they compare only between sites with like neighbours, and to about 0.03 electron. In our tests an imbalance of under 0.2 electron followed the gradient poorly.", "At Y1, Y2, Se1, Se2 and S, a coarser mesh of k-points may change the gradient by up to a quarter, or by 0.04 × 10²¹ V/m² where it is small.", "Where the asymmetry is near 1, Vzz's sign and axis say little."]}, "run_times": {"this_property": ["r²SCAN single point with electric field gradients, 2 runs (8 atoms): 14 s (1,152 k-points) and 33 s (2,420 k-points) on 16 vCPUs (AMD EPYC).", "r²SCAN single point (8 atoms, 560 k-points): 13 s on 16 vCPUs (AMD EPYC).", "Together these used 16 vCPU-minutes."]}}